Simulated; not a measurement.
{"formula": "Ti4CrMn5", "space_group": "P4/mmm", "property": "electric field gradients and quadrupole couplings", "method": {"name": "r²SCAN", "program": "dft", "known_error": "In our tests on 74 crystals, none a known magnet or with a U, 83 quadrupole couplings lay typically 10% from the measured ones, but small ones can be far off, and in four salts with nearly degenerate d orbitals Fe's Mössbauer splittings were mostly 1.6 to 3 times too large."}, "notes": ["The gradients are for atoms at rest. Vzz is the tensor's principal value of largest size. A coupling is the size of eQVzz/h, for the isotope's tabulated quadrupole moment Q (Stone, IAEA, INDC(NDS)-0833, 2021). A site's number counts its element's sites in the structure's order.", "The gradients are those of the magnetic state, whose order, uneven filling of the orbitals or slight distortion can give a site a gradient or an asymmetry that the structure's symmetry forbids. Where it makes a site's atoms differ, the largest is given. An NQR line leaves out the hyperfine field of that order, which would split it.", "The remaining notes are on the crystal's structure and ground state.", "r²SCAN puts the magnetic metals Cr, Fe and Co too low in energy beside many of their compounds, so one that has been made can seem unstable, most of all where that element is among its competing phases.", "r²SCAN can give a metal moments that are too large, or that the real one lacks, and can choose the wrong order.", "r²SCAN's large moments on Mn made several metals' volumes over 5% too large in our tests."], "caution": "Some of these results are doubtful; see the notes after them.", "values": {"sites": {"Ti1": {"Vzz_1e21_V_per_m2": 0.75, "asymmetry": 0.0, "isotope": "49Ti", "quadrupole_coupling_size_MHz": 4.45, "highest_NQR_line_MHz": 0.954}, "Ti2": {"Vzz_1e21_V_per_m2": 0.01}, "Cr": {"Vzz_1e21_V_per_m2": -1.6, "asymmetry": 0.0, "isotope": "53Cr", "quadrupole_coupling_size_MHz": 5.8, "highest_NQR_line_MHz": 2.9}, "Mn1": {"Vzz_1e21_V_per_m2": -0.86, "asymmetry": 0.0, "Vzz_axis": "along c", "isotope": "55Mn", "quadrupole_coupling_size_MHz": 6.84, "highest_NQR_line_MHz": 2.05}, "Mn2": {"Vzz_1e21_V_per_m2": -0.56, "asymmetry": 0.0, "Vzz_axis": "along c", "isotope": "55Mn", "quadrupole_coupling_size_MHz": 4.44, "highest_NQR_line_MHz": 1.33}, "Mn3": {"Vzz_1e21_V_per_m2": 1.77, "asymmetry": 0.0, "Vzz_axis": "along c", "isotope": "55Mn", "quadrupole_coupling_size_MHz": 14.2, "highest_NQR_line_MHz": 4.25}}}, "structure": {"cell": {"a": 3.015, "c": 15.341}, "sites": [["Ti", "2g", 0, 0, 0.2042], ["Ti", "2g", 0, 0, 0.3961], ["Cr", "1a", 0, 0, 0], ["Mn", "1d", 0.5, 0.5, 0.5], ["Mn", "2h", 0.5, 0.5, 0.0975], ["Mn", "2h", 0.5, 0.5, 0.3001]], "relaxed_in": "r²SCAN", "starting_structure": "a calculated one from the Alexandria database"}, "ground_state": {"method": "r²SCAN", "program": "dft", "energy_above_hull_meV_per_atom": 11, "magnetic_order": "ferrimagnetic"}, "notes_on_the_results": {"notes": ["At Mn2, a coarser mesh of k-points changes the gradient by 5%.", "By Löwdin's projections, Mn1's d orbitals hold 5.86 electrons, and dxy + dx²−y² − (dxz + dyz)/2 − dz² is −0.04, with z along the axis of Vzz; Mn2's d orbitals hold 5.73 electrons, and dxy + dx²−y² − (dxz + dyz)/2 − dz² is −0.01, with z along the axis of Vzz; Mn3's d orbitals hold 5.98 electrons, and dxy + dx²−y² − (dxz + dyz)/2 − dz² is 0.00, with z along the axis of Vzz. These counts move charge from anions to cations, so they compare only between sites with like neighbours, and to about 0.03 electron. A positive imbalance makes Vzz more positive, but uneven p orbitals, which aren't counted, often outweigh it.", "At Ti1, Ti2 and Cr, a coarser mesh of k-points may change the gradient by up to a quarter, or by 0.04 × 10²¹ V/m² where it is small.", "At Ti2 the asymmetry comes out as 0.00, and 49Ti's coupling and highest NQR line as 0.042 and 0.009 MHz. Only Vzz is given as a value, and it shows only that the gradient is near zero, since in a metal so small a one may be mostly the k-mesh's noise."]}, "run_times": {"this_property": ["r²SCAN single point with electric field gradients, 2 runs (10 atoms, spin-polarised): 48 s (1,350 k-points) and 80 s (2,888 k-points) on 16 vCPUs (AMD EPYC).", "r²SCAN single point (10 atoms, 676 k-points, spin-polarised): 38 s on 16 vCPUs (AMD EPYC).", "Together these used 44 vCPU-minutes."]}}